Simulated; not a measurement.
{"formula": "K2VBr6", "space_group": "C2/m", "property": "effective masses", "method": {"name": "r²SCAN+U+rVV10 without spin–orbit coupling or phonons, as the bare bands' conductivity masses, averaged over each edge's carriers at 300 K", "program": "The DFT code and BoltzTraP2 26.3.1", "known_error": "We have no test on magnets, whose masses depend strongly on the functional and the U."}, "notes": ["A carrier's mass is the harmonic mean over directions.", "The distance to the next band is the least at one k-point, among the states within 0.1 eV of the edge.", "A density-of-states mass is that of one band with both spins which would hold as many carriers.", "The moments are held in their order, which a real crystal may have lost at 300 K. Another order, even of nearly the same energy, can halve or double a heavy mass.", "These masses can depend strongly on the U, and with the same U two codes differed by a quarter in one of our tests. Real carriers in such a crystal may hop as small polarons, which are left out.", "Coordinates of k are in the reciprocal axes of the conventional cell.", "The remaining notes are on the crystal's structure and ground state.", "In our tests on five chlorides and bromides, the gap in r²SCAN with a U was up to 1.5 eV too narrow.", "r²SCAN+U+rVV10 can choose the wrong magnetic order, or give one to a crystal that really has none.", "A U can give moments to a compound with one d electron that really has none, as it does the metal SrVO₃, and VO₂, whose ions really pair.", "With a U, an order of the d orbitals can distort a crystal far more than it really does."], "caution": "Some of these results are doubtful; see the notes after them.", "structure": {"cell": {"a": 9.846, "b": 10.851, "c": 6.974, "beta": 134.63}, "sites": [["K", "4h", 0, 0.2495, 0.5], ["V", "2a", 0, 0, 0], ["Br", "4g", 0, 0.2325, 0], ["Br", "4i", 0.1994, 0, 0.9061], ["Br", "4i", 0.2913, 0, 0.4875]], "relaxed_in": "r²SCAN+U+rVV10 (U = 1 eV on V)", "starting_structure": "a calculated one, made by putting other elements into a structure from the Materials Project or the Crystallography Open Database and relaxing it with the learned potential PET-OMat"}, "values": {"electron_mass_mₑ": 1.4, "electron_masses_by_direction_mₑ": {"at 8° from c": 0.6, "at 8° from the normal to the bc plane": 2.3, "along b": 13}, "electron_density_of_states_mass_mₑ": 1.4, "effective_density_of_conduction_states_at_300_K_per_cm3": 3.9e+19, "conduction_bottom_at": "zone-boundary point k = (0, 1, 0)", "distance_to_the_next_conduction_band_of_its_spin_eV": 0.11, "distance_to_the_conduction_bottom_of_the_other_spin_eV": 1.02, "hole_mass_mₑ": 1.9, "hole_masses_by_direction_mₑ": {"along b": 1.4, "at 3° from [10−1]": 1.7, "at 22° from the normal to the ab plane": 3.8}, "hole_density_of_states_mass_mₑ": 2.9, "effective_density_of_valence_states_at_300_K_per_cm3": 1.2e+20, "valence_top_at": "Γ", "distance_to_the_next_valence_band_of_its_spin_eV": 0.0, "distance_to_the_valence_top_of_the_other_spin_eV": 0.04}, "ground_state": {"method": "r²SCAN+U+rVV10", "program": "dft", "energy_above_hull_meV_per_atom": 3, "magnetic_order": "ferromagnetic", "kind_of_order_is_decided_in_this_method": false}, "notes_on_the_results": {"notes": ["The gap of these bands, 0.77 eV, is well under HSE06's, 1.61, but HSE06 can overstate the gaps of such compounds, so either may be the nearer.", "The remaining notes are on the crystal's structure and ground state.", "The magnetic order is undecided, since the lowest states are too close to rank with confidence.", "The gap depends on the order: in r²SCAN+U+rVV10 and on the same k-points, another state, with opposed spins and no net moment, has a gap that is 0.22 eV wider."]}, "run_times": {"this_property": ["r²SCAN+U+rVV10 single point with band energies, 5 runs (9 atoms, 180 k-points, spin-polarised): from 17 s to 37 s (both of those: bands at 320 k-points) on 16 vCPUs, summing to 2.4 min.", "BoltzTraP2, band interpolation and Boltzmann transport (9 atoms, 15 bands, 650 irreducible k-points): 14 s on 4 vCPUs (AMD EPYC).", "Together these used 39 vCPU-minutes."]}}